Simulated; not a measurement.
{"formula": "LaNiGa2", "space_group": "R-3m", "property": "optical response and colour of a metal", "method": {"name": "r²SCAN", "program": "dft", "known_error": "In our tests on 21 metals, its reflectance near 633 nm missed the measured one by 4 percentage points in the median, but by 19 to 28 in copper, TiN and AuAl₂, and in an earlier test by 38 in VN."}, "notes": ["The spectrum is that of independent particles, without local fields or spin–orbit coupling. The free electrons' damping isn't calculated, but taken as 0.1 eV. The transitions between bands are smeared by 0.1 eV, and their lifetimes, which would smooth peaks and dips, are left out.", "A reflectance is a flat surface's at normal incidence, and the colour is that of its mirror reflection in daylight. They and ε are means over polarisations. The film is free-standing and has that mean ε, and the sunlight is AM1.5G. The sphere is far smaller than the wavelength, and a value for a range is a mean over photon energy.", "r²SCAN misplaces the f levels of La, so the transitions from or to them are unreliable.", "The lowest plasmon is taken as the first energy at which ε₁ rises through zero with an ε₂ under 2, or under 5 if that zero is sharp. The strongest peak of energy loss can lie far higher. Over 8 eV ε₁ often grazes zero, so the plasmon can be many eV wide, and another zero could have counted. Its energy hasn't been tested against measurement."], "values": {"unscreened_plasma_energy_of_free_electrons_eV": 4.22, "least_unscreened_plasma_energy_over_polarisations_eV": 2.67, "polarisation_of_plasmon_and_onset": "across c", "lowest_plasmon_eV": 13.3, "interband_onset_eV": null, "reflectance_percent": {"450 nm": 47, "550 nm": 45, "633 nm": 50, "650 nm": 50}, "permittivity_at_633_nm": {"ε1": -1.2, "ε2": 12}, "interband_ε2": {"0.5 eV": 78, "0.75 eV": 45, "1 eV": 28, "1.25 eV": 18, "1.5 eV": 12, "2 eV": 12, "3 eV": 8.3, "5 eV": 11}, "plasmonic_quality_−ε1/ε2_at_633_nm": 0.09, "colour_CIELAB": {"L*": 74, "a*": 3, "b*": 1, "C*": 3}, "sunlight_absorbed_by_an_opaque_piece_percent": 43, "daylight_through_a_10_nm_film_percent": 36, "width_of_hyperbolic_range_eV": 0.0, "absorption_of_a_small_sphere_in_water_um2_per_um3": {"400 to 700 nm": 22, "700 to 1350 nm": 7.2}, "mean_interband_ε2_from_800_to_2500_nm": 32}, "structure": {"cell": {"a": 4.105, "c": 16.453}, "sites": [["La", "3a", 0, 0, 0], ["Ni", "3b", 0, 0, 0.5], ["Ga", "6c", 0, 0, 0.2061]], "relaxed_in": "r²SCAN", "starting_structure": "a calculated one from the Alexandria database"}, "ground_state": {"method": "r²SCAN", "program": "dft", "energy_above_hull_meV_per_atom": 61, "magnetic_order": "none"}, "notes_on_the_results": {"notes": ["The free electrons' plasma energy is 4.22 eV (4.8 across c and 2.7 along c). The plasmon is given for light polarised across c, where the crystal conducts best. That polarisation's ε₁ first rises through zero at 3.41 eV, but with an ε₂ of 6.1 that is too damped to count as a plasmon. The lowest zero that is sharp, or has little loss, is the plasmon at 13.30 eV.", "Up to 8 eV, the mean ε₂ of the transitions between bands has a local peak of 12 at 4.5 eV. For light polarised across c, the ε₂ of the transitions between bands is already over 1 at 0.3 eV, the lowest energy that is looked at, so no onset is given. A clear window, in which it stays under 1 just above the plasmon, is looked for only where the plasmon lies under 5 eV.", "At 633 nm, by axis, ε is −4.6 + 13i across c and 5.8 + 12i along c. Depending on the polarisation, it reflects 55% across c and 39% along c, a contrast of 16 points.", "Between 0.5 and 5 eV, a small sphere of it in water absorbs with its most prominent peak at 3.28 eV, where its cross-section for each volume is 40 μm² per μm³ and ε is −1.3 + 6.5i for the polarisation that absorbs most. By 5 eV that cross-section has risen further, to 48. The sphere's plasmon needs ε₁ near −3.5 and a small ε₂.", "From 1.49 eV to 3.41 eV, ε₁ is negative for one polarisation and positive for another, and that is the widest of several such stretches. But to count as hyperbolic it has to be larger in size than ε₂ in both, and no such range is 0.05 eV wide. Within that stretch it comes nearest at 1.82 eV, where ε is −6.0 + 13i across c and 4.7 + 10i along c.", "The remaining notes are on the crystal's structure and ground state.", "The crystal lies 61 meV per atom above another structure of this formula, one from the Materials Project in space group Cmmm."]}, "run_times": {"this_property": ["r²SCAN single point with independent-particle optics (4 atoms, 864 k-points, 69 bands, k·p interpolation between the k-points): 1.8 min on 4 vCPUs (Intel Xeon)."]}}